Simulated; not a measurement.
{"formula": "Rh5SnGe", "space_group": "P4/mmm", "property": "orbital make-up of the electronic states", "method": {"name": "r²SCAN, with Löwdin's projections of the states", "program": "our DFT code", "known_error": "In our tests on 61 crystals, our DFT code and VASP agreed within 0.05 eV on a centre and 1 point on a share nine times in ten, but another choice of orbitals often changes a share by 10 to 60% of itself, and typically moves a centre by 0.1 eV, or by 0.3 for an early metal's d and 0.7 for a metal's p."}, "notes": ["Our DFT code projects the states on free atoms' orbitals, made orthogonal by Löwdin's method, and our own script averages over energy, so counts and shares are approximate.", "A shell's centre is the mean energy of the middle 80% of its filled states, over all its element's atoms, and its marks are the means around their 10% and 90% points. Its count includes its share of the bonds, so a formally empty shell has one too.", "Energies are from the Fermi level, and states are counted down to −12 eV, or −17 for Sn 5s, Sn 5p, Ge 4s and Ge 4p. A shell may have gaps between its marks, so its centre is a mean and needn't be a level. Weight in a distant band can pull a mark far out, and the centre too.", "Densities of states are of both spins, and are converged to about 5%, except beside narrow peaks and in dips. Those at the Fermi level are averaged over about 0.1 eV, so beside a steep edge they take in its tail.", "The rest of the states lies in shells that aren't named, such as most elements' outer s, or in no orbital, as between the atoms. Most metals' empty p shells aren't projected on, so their neighbours' counts and shares take in part of that weight.", "These states are calculated without spin–orbit coupling, which would split Sn 5p."], "structure": {"cell": {"a": 4.083, "c": 6.428}, "sites": [["Rh", "1a", 0, 0, 0], ["Rh", "4i", 0, 0.5, 0.2816], ["Sn", "1c", 0.5, 0.5, 0], ["Ge", "1b", 0, 0, 0.5]], "relaxed_in": "r²SCAN", "starting_structure": "a calculated one from the Open Quantum Materials Database"}, "values": {"filled_shells": {"Rh 4d": {"electrons_per_atom": 8.3, "centre_eV": -2.52, "lower_mark_eV": -4.9, "upper_mark_eV": -0.7}, "Sn 5s": {"electrons_per_atom": 1.3, "centre_eV": -8.55, "lower_mark_eV": -9.4, "upper_mark_eV": -3.1}, "Sn 5p": {"electrons_per_atom": 2.5, "centre_eV": -4.31, "lower_mark_eV": -5.9, "upper_mark_eV": -1.8}, "Ge 4s": {"electrons_per_atom": 1.3, "centre_eV": -9.67, "lower_mark_eV": -10.5, "upper_mark_eV": -4.4}, "Ge 4p": {"electrons_per_atom": 2.7, "centre_eV": -4.16, "lower_mark_eV": -5.9, "upper_mark_eV": -1.1}}, "states_at_the_fermi_level_per_eV_per_atom": 0.78, "mean_states_per_eV_per_atom_in_ranges_from_the_fermi_level": {"−1.5 to 0 eV": 1.34, "−0.3 to 0 eV": 0.75, "0 to 0.3 eV": 0.9, "0 to 1.5 eV": 0.51}, "shares_at_the_fermi_level_percent": {"Rh 4d": 84, "Ge 4p": 5, "Sn 5p": 3, "Sn 5s": 2, "the rest": 5}, "states_at_the_fermi_level_per_eV_per_atom_of_its_element": {"Rh 4d": 0.91, "Sn 5s": 0.13, "Sn 5p": 0.15, "Ge 4s": 0.017, "Ge 4p": 0.28}}, "ground_state": {"method": "r²SCAN", "program": "our DFT code", "energy_above_hull_meV_per_atom": 94, "magnetic_order": "none"}, "notes_on_the_results": {"notes": ["Within 1.5 eV of the Fermi level the density of states, per eV and atom and averaged over about 0.1 eV, is highest (2.06) at −0.90 eV. Within 1.5 eV of the Fermi level it is lowest (0.18) at +1.25 eV."]}, "run_times": {"this_property": ["Our DFT code, r²SCAN single point with density of states (7 atoms, 486 k-points, 2,560-point k-mesh for the density of states): 64 s on 4 vCPUs (Intel Xeon)."]}}